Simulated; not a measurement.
{"formula": "BiVO4", "space_group": "I4_1/a", "property": "a calculation that gave no result", "of": {"calculation": "band gap's change with temperature"}, "method": {"name": "the non-adiabatic theory of Allen, Heine and Cardona, with r²SCAN's electrons and harmonic phonons from displaced atoms in a supercell", "program": "VASP 6.6.1, and our DFT code for the ground state and the response to a field"}, "notes": ["The remaining notes are on the crystal's structure and ground state.", "With spin–orbit coupling a gap in r²SCAN is usually too narrow, so it needn't be nearer the real one than the gap without."], "structure": {"origin_choice": 2, "cell": {"a": 5.121, "c": 11.621}, "sites": [["Bi", "4a", 0, 0.25, 0.125], ["V", "4b", 0, 0.25, 0.625], ["O", "16f", 0.1391, 0.0011, 0.7037]], "relaxed_in": "r²SCAN", "starting_structure": "a calculated one from the Materials Project"}, "ground_state": {"method": "r²SCAN", "program": "our DFT code", "energy_above_hull_meV_per_atom": 0, "magnetic_order": "none"}, "notes_on_the_results": {"notes": ["In VASP's runs for the vibrations, its electrons didn't reach self-consistency within our tolerance and number of steps.", "The remaining notes are on the crystal's structure and ground state.", "The crystal's relaxation began in space group C2/c with 12 atoms in the primitive cell, and ended within 0.03 Å of the higher symmetry of space group I4_1/a.", "Without spin–orbit coupling, a wide gap in r²SCAN of an oxide of Bi is typically within about 10% of the measured edge of absorption."]}, "run_times": {"this_calculation": ["Our DFT code, r²SCAN single point, 5 runs (12 atoms): from 7 s (96 k-points) to 20 s (256 k-points) on 4 vCPUs (AMD EPYC), summing to 85 s.", "Our DFT code, r²SCAN DFPT permittivity and Born charges with their ground state (12 atoms, 96 k-points, further k-points of its own for the field's response): 16 s on 16 vCPUs (AMD EPYC).", "The learned potential PET-OMAD, relaxation, and quasi-harmonic phonons in supercells (12-atom unit cell): 1.9 min on 4 vCPUs (AMD EPYC).", "Our DFT code, r²SCAN single point with band energies, 4 runs (12 atoms): from 11 s (75 k-points, bands at 49 k-points) to 12 s (60 k-points, bands at 73 k-points) on 4 vCPUs (AMD EPYC), summing to 46 s.", "The learned potential PET-MAD, relaxation, and quasi-harmonic phonons in supercells (12-atom unit cell): 2.2 min on 4 vCPUs (AMD EPYC)."]}}